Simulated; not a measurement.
{"fragment": "Ti(CH3CH(CH2)O)(CH3CH(CH3)O)", "formula": "TiC6H13O2", "face": "Ti₅Si₃(0001)", "about": "Part of a network of reactions for the thermal atomic layer deposition of Ti5Si3 on itself. The slab was cut from the crystal at rev-vdW-DF2's lattice (a = 7.444, c = 5.105 Å), and is 7.7 Å thick, with its lowest 53% of atoms held and Si and Ti outermost. In rev-vdW-DF2 it had the lowest surface energy of 13 endings of 3 low-index faces that aren't polar, each in its smallest cell, at chemical potentials midway between those of the film's equilibria with its two neighbouring solids. It's a magnet in rev-vdW-DF2, with up to 0.3 μB on an atom, and the learned potentials that proposed its structures take no spin. In rev-vdW-DF2's tests of this slab with Cl, CO and an adatom, a finer k-mesh than the energies' moved an energy of adsorption by up to 0.005 eV (0.2%), and more held layers by 0.08 eV (3.8%), where the percentages are of those energies' mean size. The moments lie in the slab's held underside, and the calculated crystal has none. They vary by a few μB a cell with the method and the k-mesh, at little cost in energy. r²SCAN+rVV10 would make the clean slab a stronger magnet, and 10 meV an atom lower than without spin, but that state isn't used.", "method": "Plane-wave PAW DFT. rev-vdW-DF2 made the structures and vibrations, from starts that learned potentials proposed, and r²SCAN+rVV10, optB88-vdW and RPBE are single points on those structures. optB88-vdW is close kin to rev-vdW-DF2, so their agreement shows little, and RPBE has no dispersion, so it binds large fragments too weakly. A star marks what is adsorbed. Each fragment is alone in its cell on a clean face, where a film that grows is crowded and rough. Energies are electronic, with no zero-point energy unless they say so. The slab is Ti54Si36, with its lowest 48 atoms held, in a cell of 1.44 nm² by 25 Å, with a dipole correction. Its k-mesh is 2×2 shifted for structures and 3×3 shifted for energies, which are extrapolated from a Gaussian smearing of 0.2 eV. Each energy had a search for lower electronic states. rev-vdW-DF2's also tested for a magnet, and the other methods have spin only where it found one. Free molecules and solids were relaxed in rev-vdW-DF2 too, in cells and meshes of their own, and each method has one cutoff for them and the slab. Atoms count as bonded within 1.22 times the sum of their covalent radii plus 0.1 Å, and hollows of different stacking aren't told apart. Wavenumbers are with the slab held still, so by the reduced mass the stretch of a bond to one of its atoms is too low, by up to about half where that atom is much the lighter.", "search": "The learned potential PET-MAD relaxed 112 starts, which were made by docking it at random sites. It then tried 96 changes to the lowest. Another learned potential relaxed 144 more starts. DFT relaxed 5 of the proposed structures.", "known_errors": ["Against 9 binding energies of H, O and small molecules on Ru, Rh and Ir, derived from measurements, the mean absolute error was 0.33 eV (29% of the mean size) in rev-vdW-DF2, 0.49 (43%) in r²SCAN+rVV10, 0.33 (29%) in optB88-vdW and 0.29 (25%) in RPBE. In rev-vdW-DF2, all of them were too strong. RPBE's error is mostly that of NH₃ and two alkanes, which it binds too weakly or not at all. In rev-vdW-DF2, 7 differences between them of over 0.2 eV (0.61 on average) were 25% off, and 100% had the right sign. So rev-vdW-DF2 missed our pass mark (0.2 eV and 25%, with differences under 50% off and 85% right in sign). Trends between faces are barely tested. No measured case had a halogen, a precursor or a large ligand, or was on Mo or a compound.", "In all 26 whole reactions that were checked against tabulated enthalpies (of metal halides, carbonyls and RuO₄), all four methods put the way from the gaseous precursor to the film too far uphill, by a mean 1.6 to 1.9 eV a molecule (47% to 57% of the mean size). Their spread doesn't show this error, and how it's shared among the steps is unknown.", "A random 75 early fragments were searched again, about three times as hard and from another seed. In rev-vdW-DF2 that found a state over 0.1 eV lower (3% of a mean formation energy) in 6 of them, by at most 0.8 eV. The larger ones among them had had about 50 to 65 starts on PET-MAD, where later ones have 112."], "first_starts_that_became_something_else_on_PET-MAD": {"TiO(CH3CH(CH3)O)(CH3CHCH2)*": 2, "TiH(CH3CH(CH3)O)(CH3CH(CH)O)*": 1}, "formation_energy_eV": {"reaction": "Ti(solid) + 6 CH4(g) + 2 H2O(g) → Ti(CH3CH(CH2)O)(CH3CH(CH3)O)* + 7.5 H2(g)", "rev-vdW-DF2": -0.67, "r²SCAN+rVV10": -0.43, "optB88-vdW": -0.84, "RPBE": 2.29, "range": "3.13 eV, 296% of their mean size (0.41 eV without RPBE)", "signs": "differ, but only by RPBE's"}, "in_rev-vdW-DF2": {"bonded": "Ti to 3 Si and 3 Ti; C to 3 Ti; H to 1 Ti; C to 1 Ti; O to 1 Ti (×2)", "bonds_to_the_slab_Å": {"Ti1–Si(s)": [2.56, 2.79, 2.93], "Ti1–Ti(s)": [2.61, 2.94, 2.99], "C2–Ti(s)": [2.38, 2.42, 2.43], "H4–Ti(s)": [2.05], "C5–Ti(s)": [2.67], "O11–Ti(s)": [2.04], "O22–Ti(s)": [2.05]}, "own_bonds_Å": {"C2–C5": 1.57, "C5–C7": 1.52, "Ti1–O11": 1.99, "C5–O11": 1.45, "C12–C16": 1.52, "C16–C18": 1.52, "Ti1–O22": 1.99, "C16–O22": 1.45}, "bader_charge_e": -0.6, "bader_charges_e": {"Ti1": 1.35, "C2": -0.52, "C5": 0.47, "C7": 0.01, "O11": -1.15, "C12": -0.02, "C16": 0.47, "C18": 0.03, "O22": -1.15}, "work_function_eV": {"clean": 4.54, "with_it": 3.54}, "d_band_centre_of_the_bonded_atoms_when_clean_eV": 1.0, "moment_of_the_cell_μB": {"clean": 2.07, "with_it": 3.44}, "largest_move_of_a_slab_atom_Å": 0.29, "wavenumbers_cm-1": "56 60 68 82 125 142 148 158 197 204 230 237 260 275 279 305 323 379 389 462 487 516 517 534 642 804 810 836 894 903 915 985 1026 1065 1082 1120 1147 1175 1201 1281 1292 1307 1312 1335 1340 1347 1360 1424 1428 1433 1436 1443 1453 2581 2694 2864 2869 2923 2930 2941 2956 2996 3007 3010 3013 3015", "poses_and_their_eV_above_it_on_the_structures_mesh": [["Ti to 3 Si and 3 Ti; C to 3 Ti; H to 1 Ti; C to 1 Ti; O to 1 Ti (×2)", 0.0], ["Ti to 3 Si and 3 Ti; C to 3 Ti; H to 1 Ti; C to 1 Ti; O to 1 Ti (×2)", 0.02], ["Ti to 3 Si and 3 Ti; C to 3 Ti; H to 1 Ti; O to 1 Ti (×2)", 0.12]], "structure_Å": "Ti1 0.00 0.00 1.33; C2 -4.00 0.05 1.48; H3 -4.96 0.51 1.86; H4 -4.17 -1.04 1.74; C5 -2.93 0.53 2.53; H6 -3.30 1.45 3.00; C7 -2.65 -0.53 3.59; H8 -2.25 -1.44 3.11; H9 -3.57 -0.79 4.12; H10 -1.92 -0.16 4.32; O11 -1.69 0.90 1.88; C12 1.49 -0.64 3.81; H13 2.16 -0.69 4.67; H14 1.91 0.13 3.13; H15 0.50 -0.31 4.17; C16 1.39 -1.98 3.10; H17 2.39 -2.26 2.71; C18 0.84 -3.10 3.98; H19 -0.15 -2.83 4.37; H20 0.75 -4.02 3.39; H21 1.52 -3.28 4.82; O22 0.52 -1.82 1.95; Ti(s) 0.33 0.20 -1.25; Ti(s) 0.81 -2.59 0.08; Ti(s) -2.39 1.03 -0.03; Si(s) 2.50 -0.64 -0.07; Si(s) -1.46 -1.35 -0.28; Si(s) 0.04 2.45 0.01; Ti(s) -3.98 -1.61 -0.22; Ti(s) -5.47 1.04 -0.18"}, "doubts": ["Some of these results are doubtful; see the notes after them."], "notes_on_the_results": {"doubts": ["It has no spin in r²SCAN+rVV10, which would make the slab a stronger magnet. Its energy includes rev-vdW-DF2's change with spin less the clean slab's, of -0.04 eV.", "It had the program's warning on its electronic state: unconfirmed state."]}, "run_times": ["a search for a fragment's poses with the learned potential PET-MAD (112 atoms): 1,213 s on 16 vCPUs (AMD EPYC).", "relaxations with a learned potential, and not DFT (112 atoms): 42 s on one shared H100.", "rev-vdW-DF2 relaxation of a slab, 6 runs (90 to 112 atoms): 360 to 2,164 s each on 16 vCPUs (AMD EPYC, Intel Xeon).", "rev-vdW-DF2 single point on a slab, with a search for lower electronic states, 4 runs (90 to 112 atoms): 38 to 9,352 s each on 16 vCPUs (AMD EPYC, Intel Xeon).", "r²SCAN+rVV10 single point on a slab, with a search for lower electronic states, 2 runs (90 to 112 atoms): 334 to 517 s each on 16 vCPUs (Intel Xeon).", "optB88-vdW single point on a slab, with a search for lower electronic states (90 atoms): 889 s on 16 vCPUs (AMD EPYC).", "RPBE single point on a slab, with a search for lower electronic states (90 atoms): 1,175 s on 16 vCPUs (AMD EPYC).", "rev-vdW-DF2 single point on a slab, with a search for lower electronic states (112 atoms): 1,973 s on 32 vCPUs (Intel Xeon).", "rev-vdW-DF2 force constants of an adsorbate by finite differences in the DFT code, 4 runs (112 atoms): 1,538 to 3,635 s each on 16 vCPUs (AMD EPYC, Intel Xeon).", "optB88-vdW single point on a slab, with a search for lower electronic states (112 atoms): 378 s on 32 vCPUs (AMD EPYC).", "RPBE single point on a slab, with a search for lower electronic states (112 atoms): 457 s on 32 vCPUs (AMD EPYC)."]}